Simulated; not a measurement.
{"formula": "Er2Cu2O5", "space_group": "Pna2_1", "property": "band gap and magnetic moments under pressure", "method": {"name": "r²SCAN, from cells of slightly less and more volume with the shape and atoms relaxed, at 0 K", "program": "our DFT code", "known_error": "In our tests of r²SCAN on nine mostly stiff crystals without moments, the gap's dE/d ln V was on average 1.0 eV from the measured one and its dE/dP 7 meV per GPa, though a soft crystal's error per GPa can be many times that, and those tests say nothing of a magnet's slopes; none of those tests used our PAW files with 4f in the core."}, "notes": ["With 4f held in the core, the band edges are those of the other electrons, and the real crystal may have a 4f level between them.", "The remaining notes are on the crystal's structure and ground state.", "Er is calculated as trivalent, with its 4f electrons held in the core, so their moment and levels are left out. Its PAW file is pslibrary's, regenerated with an added f projector that was set by agreement with VASP.", "r²SCAN can choose the wrong magnetic order, or give one to a crystal that really has none."], "caution": "Some of these results are doubtful; see the notes after them.", "structure": {"cell": {"a": 10.733, "b": 3.448, "c": 12.366}, "sites": [["Er", "4a", 0.0428, 0.2192, 0], ["Er", "4a", 0.2075, 0.2184, 0.3287], ["Cu", "4a", 0.0113, 0.3426, 0.7169], ["Cu", "4a", 0.2381, 0.153, 0.6125], ["O", "4a", 0.0718, 0.2792, 0.5664], ["O", "4a", 0.0759, 0.7247, 0.3561], ["O", "4a", 0.1248, 0.3335, 0.1644], ["O", "4a", 0.1744, 0.7212, 0.9734], ["O", "4a", 0.1774, 0.215, 0.7635]], "relaxed_in": "r²SCAN", "starting_structure": "a measured one from the Crystallography Open Database"}, "values": {"gap_slope_with_pressure_meV_per_GPa": 4.4, "gap_slope_with_log_volume_eV": -0.61, "least_direct_gap_slope_with_log_volume_eV": -0.48, "log_moment_slope_with_log_volume": 0.08, "hydrostatic_bulk_modulus_GPa": 137}, "ground_state": {"method": "r²SCAN", "program": "our DFT code", "energy_above_hull_meV_per_atom": 30, "band_gap_eV": 1.46, "magnetic_order_without_4f_moments": "antiferromagnetic"}, "notes_on_the_results": {"notes": ["With 2% less and more volume (steps of 0.02 in ln V), and the shape and atoms relaxed, in the same magnetic order, the pressure changes by +2.82 and −2.67 GPa, which is a bulk modulus of 137 GPa. Each 1% of volume changes a by 0.30%, b by 0.43% and c by 0.27%.", "The r²SCAN gap changes by +12 meV when squeezed and by −12 meV when stretched, so dE/d ln V is −0.61 eV and dE/dP is 4.4 meV per GPa.", "The least direct gap changes by +9 meV when squeezed and by −10 meV when stretched, so its dE/d ln V is −0.48 eV and its dE/dP is 3.5 meV per GPa.", "The integral of the spin density's size, which is 0.24 μB per atom, changes by −0.15% when squeezed and by +0.16% when stretched, so d ln m/d ln V is 0.08.", "A slope of under 1 eV in the volume is within the method's error, so even its sign is unsure.", "The remaining notes are on the crystal's structure and ground state.", "Without a U, the gap in r²SCAN of a compound with moments on an open d shell can be several times too narrow."]}, "run_times": {"this_property": ["Our DFT code, r²SCAN relaxation in a fixed cell, 6 runs (36 atoms, 108 k-points, spin-polarised): from 2.5 min (2 steps) to 9.1 min (4 steps) on 16 vCPUs (Intel Xeon), summing to 31 min.", "Our DFT code, r²SCAN single point with band energies, 3 runs (36 atoms, 108 k-points, bands at 47 k-points, spin-polarised): 75 s to 3.8 min each on 16 vCPUs, summing to 7.1 min.", "Together these used 10 vCPU-hours."]}}